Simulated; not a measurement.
{"formula": "NiAlIrO6", "space_group": "P-31c", "property": "band gap", "method": {"name": "HSE06, without phonons or spin–orbit coupling", "program": "dft", "known_error": "In our tests HSE06 and r²SCAN disagreed on which magnets are half-metals, as on Co₂MnSi and Co₂FeSi, and we have no test of one spin's gap against measurement."}, "notes": ["HSE06 exaggerates a metal's splitting of the spins, and can make a half-metal of one that really has no such gap, or no moments.", "The calculation keeps the crystal's symmetry, so it could miss a gap that needs orbitals or charges to order, or atoms to pair.", "Spin–orbit coupling, which is left out, can open a gap in a partly filled 4d or 5d shell.", "An atomic sphere holds only a third to three quarters of a 4d or 5d ion's spin.", "The remaining notes are on the crystal's structure and ground state.", "The magnetic orders were compared without spin–orbit coupling, which is strong on Ir, and can change which is lowest.", "r²SCAN+U can choose the wrong magnetic order, or give one to a crystal that really has none."], "caution": "The crystal's structure or ground state is in some doubt; see the notes after the results.", "values": {"band_gap_eV": 0.0, "gap_of_one_spin_eV": 0.73, "sizes_of_the_largest_moments_within_atomic_spheres_μB": {"Ni": 1.66, "Ir": 0.78}}, "structure": {"cell": {"a": 4.904, "c": 8.55}, "sites": [["Ni", "2b", 0, 0, 0], ["Al", "2c", "1/3", "2/3", 0.25], ["Ir", "2d", "2/3", "1/3", 0.25], ["O", "12i", 0.0032, 0.3526, 0.1307]], "relaxed_in": "r²SCAN+U (U = 2.4 eV on Ni)", "starting_structure": "a calculated one from the Alexandria database"}, "ground_state": {"method": "r²SCAN+U", "program": "dft", "energy_above_hull_meV_per_atom": 114, "band_gap_eV": 0.0, "band_gap_with_spin_orbit_eV": 0.0, "magnetic_order": "ferrimagnetic"}, "notes_on_the_results": {"notes": ["It is a half-metal in HSE06: the spin of the positive moments has a gap of 0.73 eV, with the Fermi level about 0.3 eV above the gap's lower edge.", "In r²SCAN+U it isn't a half-metal.", "The remaining notes are on the crystal's structure and ground state.", "The crystal comes out as a metal with its U, which suits insulators: a U favours moments, and an order of charges or orbitals that would open a gap can be missed."]}, "run_times": {"this_property": ["HSE06 single point with band energies, 2 runs (18 atoms, 96 k-points, bands at 5 k-points, spin-polarised): 2.0 to 2.1 min each on 16 vCPUs (AMD EPYC).", "PBEsol+U single point, 4 runs (18 atoms, 18 k-points, spin-polarised): 7 to 18 s each on 4 vCPUs (AMD EPYC), summing to 45 s.", "PBEsol+U search for the lowest filling of the orbitals (18 atoms, 18 k-points, spin-polarised, light settings): 2.3 min on 4 vCPUs (AMD EPYC).", "Together these used 78 vCPU-minutes."]}}